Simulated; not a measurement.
{"formula": "(NH4)2ReI6", "space_group": "P4/mnc", "property": "relaxed structure and formation energy", "method": {"name": "r²SCAN+rVV10", "program": "our DFT code", "known_error": "On molecular and organic crystals with hydrogen in our tests, none with a Hubbard U, it put 14 formation energies 0.1 eV per atom below their measured enthalpies, and made volumes 5% too small, on average. Its competing phases and elements may have used any of our builds. Put on one zero, their energies agreed within 0.13 meV per atom in nine of ten, but about one magnetic run in fifty ended in another state."}, "notes": ["The values with spin–orbit coupling rest on a further run, with no atom moved and the spins started along c. All the others leave it out. In our tests on six compounds, our DFT code and VASP differed by 0.01 eV per atom on average in the coupling's effect on the formation energy.", "The hull is built from a list of measured and predicted phases of these elements, in the same method. Most of those were relaxed by a learned potential and then loosely by DFT, which in a few left the potential's cell as it was.", "In our tests the cohesive energies of 22 transition metals missed by 0.4 eV per atom on average, and a compound carries its elements' errors in proportion.", "The formation energy leaves out zero-point energy, which matters with so much hydrogen, and in our tests those of compounds rich in N–H bonds lay 0.06 to 0.19 eV per atom below their measured enthalpies.", "The cohesive energy is relative to free atoms, and not to free molecules.", "A label such as I1 counts that element's sites, in the structure's order.", "Our list of phases has no other structure of this formula, so none was compared.", "Without a U, the gap in r²SCAN+rVV10 of a compound with moments on an open d shell can be several times too narrow.", "The magnetic orders were compared without spin–orbit coupling, which is strong on Re, and can change which is lowest.", "r²SCAN+rVV10 can choose the wrong magnetic order, or give one to a crystal that really has none."], "values": {"formation_energy_eV_per_atom": -0.364, "energy_above_hull_meV_per_atom": 8, "cohesive_energy_eV_per_atom": 3.01, "band_gap_eV": 1.34, "gap_is_direct": false, "least_direct_gap_eV": 1.53, "density_g_per_cm3": 4.62, "volume_Å3_per_atom": 20.81, "magnetic_order": "antiferromagnetic", "kind_of_order_is_decided_in_this_method": true, "net_moment_μB_per_formula_unit": 0.0, "formation_energy_with_spin_orbit_eV_per_atom": -0.353, "band_gap_with_spin_orbit_eV": 1.26, "dimensions_of_bonding": 0, "is_polar": false, "nearest_neighbours_Å": {"N–H": 1.03, "Re–I": 2.73}, "neighbours": {"N": "4 H at 1.03 Å", "H": "1 N at 1.03 Å, facing 1 I at 2.90 Å (N–H···I 134°)", "Re": "6 I (4 at 2.73 and 2 at 2.75 Å) [ReI₆ octahedron]", "I1": "1 Re at 2.75 Å", "I2": "1 Re at 2.73 Å"}, "lowest_mixture_of_other_formulas": [{"formula": "NH4I", "space_group": "P4/nmm", "share_of_atoms": 0.529, "formation_energy_eV_per_atom": -0.499, "structure_is_from": "the Materials Project"}, {"formula": "ReI3", "space_group": "P2_1/m", "share_of_atoms": 0.235, "formation_energy_eV_per_atom": -0.072, "structure_is_from": "the Materials Project"}, {"formula": "NH4I3", "space_group": "Pnma", "share_of_atoms": 0.235, "formation_energy_eV_per_atom": -0.387, "structure_is_from": "the Materials Project"}], "energy_above_that_mixture_meV_per_atom": 8}, "measured": ["Measured at an unlisted temperature: a = 7.744 Å and c = 11.640 Å (Materials Science 22, 69, 2004; COD 1536798). The relaxed volume is 1.3% larger. In the measured cell, the relaxed fractional coordinates put every atom but H within 0.06 Å of its measured place, and every H within 0.26 Å. A measured place of H is often rough, above all where it was found with X-rays, which hardly see H and put it too near the atom that it is bonded to.", "Measured: volume 20.53 Å³/atom (diffraction)."], "structure": {"cell": {"a": 7.749, "c": 11.781}, "sites": [["N", "4d", 0, 0.5, 0.25], ["H", "16i", 0.0013, 0.3922, 0.1994], ["Re", "2a", 0, 0, 0], ["I", "4e", 0, 0, 0.233], ["I", "8h", 0.197, 0.2925, 0]], "relaxed_in": "r²SCAN+rVV10", "before_relaxation": {"source": "a measured one from the Crystallography Open Database", "space_group": "P4/mnc", "cell": {"a": 7.744, "c": 11.64}, "sites": [["N", "4d", 0, 0.5, 0.25], ["H", "16i", 0.01, 0.383, 0.22], ["Re", "2a", 0, 0, 0], ["I", "4e", 0, 0, 0.2358], ["I", "8h", 0.201, 0.2872, 0]]}}, "notes_on_the_results": {"notes": ["DFT reaches this structure both by itself and after a learned potential has taken the relaxation's first steps. No distortion of lower symmetry was looked for, except any that an order of spins or orbitals brings, so the crystal may be unstable against one.", "The strongest bonds, judged by their lengths, form separate ReI₆ and NH₄ groups, and the shortest contact between those is H–I at 2.90 Å. Between atoms other than H it is N–I at 3.69 Å.", "The formation energy is relative to N₂ molecules, H₂ molecules, hcp Re and solid I₂.", "The relaxed crystal is itself among the listed phases, one from the Materials Project, and the Materials Project or the COD lists a sample in its space group.", "The band gap is indirect, from A to Z. The least direct gap lies at Γ."]}, "run_times": {"relaxation_and_ground_state": ["The learned potential PET-MAD, first guess at the structure, which DFT may not use (34 atoms): 20 s on 4 vCPUs (AMD EPYC).", "Our DFT code, r²SCAN+rVV10 single point, 6 runs (spin-polarised): from 6 s to 25 s (both of those: 34 atoms, 18 k-points) on 16 vCPUs, summing to 79 s.", "Our DFT code, r²SCAN+rVV10 single point, 3 runs (34 atoms, 8 k-points, light settings): from 11 s (spin-polarised) to 23 s on 4 vCPUs, summing to 45 s.", "Our DFT code, r²SCAN+rVV10 relaxation, 4 runs (34 atoms, spin-polarised): from 23 s (64 k-points, 2 steps) to 40 s (18 k-points, 7 steps) on 16 vCPUs, summing to 2.0 min.", "Our DFT code, r²SCAN+rVV10 single point with band energies, 3 runs (34 atoms, spin-polarised): from 12 s (8 k-points, bands at 8 k-points) to 68 s (64 k-points, bands at 25 k-points) on 16 vCPUs (Intel Xeon), summing to 1.9 min.", "Our DFT code, r²SCAN+rVV10+SOC single point with band energies (34 atoms, 8 k-points, bands at 8 k-points): 89 s on 16 vCPUs (Intel Xeon).", "Together these used 1.9 vCPU-hours."]}}